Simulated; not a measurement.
{"formula": "LiSn2IBr4", "space_group": "C2/m", "property": "orbital make-up of the electronic states", "method": {"name": "r²SCAN+rVV10, with Löwdin's projections of the states", "program": "our DFT code", "known_error": "In our tests on 61 crystals, our DFT code and VASP agreed within 0.05 eV on a centre and 1 point on a share nine times in ten, but another choice of orbitals often changes a share by 10 to 60% of itself, and typically moves a centre by 0.1 eV, or by 0.3 for an early metal's d and 0.7 for a metal's p."}, "notes": ["Our DFT code projects the states on free atoms' orbitals, made orthogonal by Löwdin's method, and our own script averages over energy, so counts and shares are approximate.", "A shell's centre is the mean energy of the middle 80% of its filled states, over all its element's atoms, and its marks are the means around their 10% and 90% points. Its count includes its share of the bonds, so a formally empty shell has one too.", "Energies are from the valence-band top, and states are counted down to −17 eV. A shell may have gaps between its marks, so its centre is a mean and needn't be a level. Weight in a distant band can pull a mark far out, and the centre too.", "The shares of the highest filled and the lowest empty state are means over any states that are degenerate with them. Those within 0.3 eV can differ, since a flatter band nearby can outweigh that state.", "The rest of the states lies in shells that aren't named, such as most elements' outer s, or in no orbital, as between the atoms. Most metals' empty p shells aren't projected on, so their neighbours' counts and shares take in part of that weight.", "These states are calculated without spin–orbit coupling, which would split Br 4p, I 5p and Sn 5p.", "The remaining notes are on the crystal's structure and ground state.", "The gap of a halide in r²SCAN+rVV10 is typically 25 to 35% too narrow, by our tests.", "With spin–orbit coupling a gap in r²SCAN+rVV10 is usually too narrow, so it needn't be nearer the real one than the gap without."], "structure": {"cell": {"a": 13.047, "b": 4.101, "c": 9.707, "beta": 115.92}, "sites": [["Li", "2a", 0, 0, 0], ["Sn", "4i", 0.192, 0, 0.744], ["I", "2d", 0, 0.5, 0.5], ["Br", "4i", 0.1646, 0, 0.2925], ["Br", "4i", 0.3826, 0, 0.0586]], "relaxed_in": "r²SCAN+rVV10", "starting_structure": "a calculated one from the Alexandria database"}, "values": {"filled_shells": {"Sn 5s": {"electrons_per_atom": 2.0, "centre_eV": -5.25, "lower_mark_eV": -7.2, "upper_mark_eV": -0.5}, "Sn 5p": {"electrons_per_atom": 1.5, "centre_eV": null, "lower_mark_eV": null, "upper_mark_eV": -1.7}, "I 5p": {"electrons_per_atom": 5.3, "centre_eV": -1.41, "lower_mark_eV": -3.8, "upper_mark_eV": -0.4}, "Br 4p": {"electrons_per_atom": 5.4, "centre_eV": -2.55, "lower_mark_eV": -4.3, "upper_mark_eV": -1.2}}, "shares_within_0.3_eV_of_the_valence_band_top_percent": {"Br 4p": 36, "I 5p": 35, "Sn 5s": 25, "Sn 5p": 2, "the rest": 1}, "shares_within_0.3_eV_of_the_conduction_band_bottom_percent": {"Sn 5p": 73, "Br 4p": 14, "I 5p": 1, "Sn 5s": 1, "the rest": 11}, "shares_of_the_highest_filled_state_percent": {"I 5p": 51, "Br 4p": 26, "Sn 5s": 20, "Sn 5p": 1, "the rest": 2}, "shares_of_the_lowest_empty_state_percent": {"Sn 5p": 79, "Br 4p": 6, "Sn 5s": 1, "the rest": 14}}, "ground_state": {"method": "r²SCAN+rVV10", "program": "our DFT code", "energy_above_hull_meV_per_atom": 28, "magnetic_order": "none"}, "notes_on_the_results": {"notes": ["Part of Sn 5p lies far down, among the s bands, which pull its lower mark down to −13.4 eV, and can pull its centre too, which comes out at −4.12 eV, so neither is given as a value."]}, "run_times": {"this_property": ["Our DFT code, r²SCAN+rVV10 single point with density of states (8 atoms, 7×7×7 k-mesh, 15×15×15 k-mesh for the density of states): 87 s on 16 vCPUs (Intel Xeon)."]}}